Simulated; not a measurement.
{"formula": "Cu2MgSiSeS3", "space_group": "Cm", "property": "orbital make-up of the electronic states", "method": {"name": "r²SCAN, with Löwdin's projections of the states", "program": "our DFT code", "known_error": "In our tests on 61 crystals, our DFT code and VASP agreed within 0.05 eV on a centre and 1 point on a share nine times in ten, but another choice of orbitals often changes a share by 10 to 60% of itself, and typically moves a centre by 0.1 eV, or by 0.3 for an early metal's d and 0.7 for a metal's p."}, "notes": ["Our DFT code projects the states on free atoms' orbitals, made orthogonal by Löwdin's method, and our own script averages over energy, so counts and shares are approximate.", "A shell's centre is the mean energy of the middle 80% of its filled states, over all its element's atoms, and its marks are the means around their 10% and 90% points. Its count includes its share of the bonds, so a formally empty shell has one too.", "Energies are from the valence-band top, and states are counted down to −12 eV, or −17 for Si 3p, Se 4p and S 3p. A shell may have gaps between its marks, so its centre is a mean and needn't be a level. Weight in a distant band can pull a mark far out, and the centre too.", "The shares of the highest filled and the lowest empty state are means over any states that are degenerate with them. Those within 0.3 eV can differ, since a flatter band nearby can outweigh that state.", "These states are calculated without spin–orbit coupling, which would split Se 4p.", "The remaining notes are on the crystal's structure and ground state.", "r²SCAN puts Cu's and Ag's filled d levels too high, so such a compound's gap is typically 0.6 to 1.1 eV too narrow, and can close."], "caution": "Some of these results are doubtful; see the notes after them.", "structure": {"cell": {"a": 7.73, "b": 7.721, "c": 6.441, "beta": 126.3}, "sites": [["Cu", "4b", 0, 0.236, 0], ["Mg", "2a", 0.4919, 0, 0.4728], ["Si", "2a", 0.9838, 0, 0.4828], ["Se", "2a", 0.3495, 0, 0.7463], ["S", "2a", 0.8866, 0, 0.7335], ["S", "4b", 0.364, 0.2769, 0.2341]], "relaxed_in": "r²SCAN", "starting_structure": "a calculated one from the Open Quantum Materials Database"}, "values": {"filled_shells": {"Cu 3d": {"electrons_per_atom": 9.8, "centre_eV": -1.68, "lower_mark_eV": -3.7, "upper_mark_eV": -0.6}, "Si 3p": {"electrons_per_atom": 2.2, "centre_eV": null, "lower_mark_eV": null, "upper_mark_eV": -2.8}, "Se 4p": {"electrons_per_atom": 4.9, "centre_eV": -3.51, "lower_mark_eV": -6.0, "upper_mark_eV": -0.7}, "S 3p": {"electrons_per_atom": 4.9, "centre_eV": -4.19, "lower_mark_eV": -6.5, "upper_mark_eV": -1.2}}, "shares_within_0.3_eV_of_the_valence_band_top_percent": {"Cu 3d": 54, "S 3p": 26, "Se 4p": 16, "Si 3p": 1, "the rest": 3}, "shares_within_0.3_eV_of_the_conduction_band_bottom_percent": {"S 3p": 9, "Si 3p": 5, "Se 4p": 4, "Cu 3d": 2, "the rest": 80}, "shares_of_the_highest_filled_state_percent": {"Cu 3d": 50, "S 3p": 27, "Se 4p": 21, "Si 3p": 1, "the rest": 2}, "shares_of_the_lowest_empty_state_percent": {"S 3p": 5, "Se 4p": 3, "Cu 3d": 2, "Si 3p": 1, "the rest": 89}}, "ground_state": {"method": "r²SCAN", "program": "our DFT code", "energy_above_hull_meV_per_atom": 15, "magnetic_order": "none"}, "notes_on_the_results": {"notes": ["Part of Si 3p lies far down, among the s bands, which pull its lower mark down to −14.0 eV, and can pull its centre too, which comes out at −7.66 eV, so neither is given as a value.", "The rest of the states lies in shells that aren't named, such as most elements' outer s, or in no orbital, as between the atoms. At the conduction-band bottom it is so large that the named shells are a poor description. Most metals' empty p shells aren't projected on, so their neighbours' counts and shares take in part of that weight."]}, "run_times": {"this_property": ["Our DFT code, r²SCAN single point with density of states (8 atoms, 5×5×5 k-mesh, 1,584-point k-mesh for the density of states): 18 s on 16 vCPUs (AMD EPYC)."]}}